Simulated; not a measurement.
{"material": "perovskite KNbO₃, as a (110) film at −2% biaxial strain", "wanted": "its permittivity, soft modes and gap, as a capacitor's dielectric", "series": ["perovskite KNbO₃, as a (hkl) film at −2% biaxial strain: the film's plane changes", "perovskite KMO₃, as a (110) film at −2% biaxial strain: M changes", "perovskite KNbO₃, as a (110) film under biaxial strain: the strain changes"], "method": "Plane-wave PAW DFT in VASP 6.6.1 (a patched build, r10), at 0 K and without spin, in a neutral periodic cell, K₄Nb₄O₁₂. It has a cutoff of 600 eV, mostly the GW potentials, a correction for Pulay stress, and 16 k-points, moved a quarter of a step off Γ. The learned potential PET-MAD searched for distortions from 34 shaken starts, in 2 orientations, and PBEsol relaxed its lowest 3 minima and went on from the lowest. Each functional relaxed the atoms and the lattice itself, and went on downhill wherever a vibration at Γ was unstable, alone or with a strain, whose stiffness was taken from the learned potential. So only distortions with this cell's period were tried. The film is a bulk cell with no surfaces, which can stretch and shear out of its plane. Its strain is counted from the stress-free cell's lattice in the same functional, made cubic at its own volume, and is positive in tension. Force constants are by central differences: along all 57 directions in PBEsol, and along the soft and polar ones (11 in r²SCAN+rVV10 and 12 in the LDA) in the others, with PBEsol's between the rest. Optical permittivities and Born charges are by perturbation theory, which VASP doesn't have for meta-GGAs. So each permittivity that is labelled r²SCAN+rVV10 has that functional's structure and forces, but PBEsol's optical part and Born charges on that structure. For fields of 1 MV/cm, the atoms are relaxed at fixed strain under the field's forces on their zero-field Born charges, with the symmetry that the field leaves. Gaps are on a finer mesh through Γ. A hybrid's is for the r²SCAN+rVV10 structure, as PBEsol's gap there plus the hybrid's change from it on a coarse mesh. The dielectric-dependent hybrid is PBE0 with its share of exact exchange set to 1 over PBEsol's mean optical permittivity there. G₀W₀'s gap is likewise PBEsol's plus its change, from PBEsol's orbitals in the primitive cell, with full-frequency screening and the basis extrapolated from cutoffs of 250 and 400 eV.", "definitions": "Permittivities are relative and at fixed strain, for one domain with classical ions at 0 K, and have no part from moving walls, hopping defects or carriers. a, b and c are the conventional axes of the ideal perovskite structure, as this cell deforms them. Where it shears them, values along a, b and c are along the three perpendicular directions that lie nearest to them. A mean is a third of the trace. A numerical range is for every force constant being 0.1 eV/Å² stiffer or softer, and a permittivity is given as over a value where a direction that carries a dipole is too flat to resolve. The permittivity between two fields is the change in electric displacement over the change in field, each applied to the relaxed cell. An axis's soft mode is the lowest transverse vibration that gives at least a tenth of the ions' permittivity along it, or else the one that gives most. Where several give about a tenth, a slight change in the forces can change which that is. Even with no strain, a film's plane can split equal vibrations, and so their share. A negative frequency is an imaginary one. A polar distortion is one that allows a polarisation which the ions on their ideal sites wouldn't, and may be only a dopant's off-centring. Shifts are from the nearest ideal sites, less the anions' mean shift. Their polarisation has no part from the electrons, and includes that of the atoms that move around a dopant or vacancy, which isn't ferroelectricity. Space groups hold within 0.012 Å, and coordinations are Hoppe's effective ones. A cell's framework is the bonds of the cations on Nb's sites, up to 1.3 times each one's mean length. The cell counts as its phase while it keeps most of the ideal framework's bonds, gains few others, and keeps roughly its shape, so it may be tilted, distorted, or rebuilt around a dopant.", "known_errors": ["Against measurements, where the first method is judged by marks that were set beforehand. In these checks alone, a cell with any polar distortion counts as having a 1/ε of 0, since none of the measured crystals is ferroelectric.", "1/ε of titanates and KTaO₃ at room temperature, in r²SCAN+rVV10, PBEsol and the LDA: 5 values are off by a mean 46%, 61% and 32%, or with signs −43%, −61% and −12% (mark 20%). That misses. Scored again afterwards, with each polar cell's own permittivity: 5 values are off by a mean 36%, 42% and 32%, or with signs −33%, −41% and −12%.", "1/ε of rutile, titanates and BaZrO₃ under 50 K, in r²SCAN+rVV10, PBEsol and the LDA: 6 values are off by a mean 32%, 49% and 31%, or with signs −27%, −49% and −2.7% (mark 20%). That misses.", "1/ε between undoped oxides or their axes, in r²SCAN+rVV10, PBEsol and the LDA: 20 changes are off by 23%, 24% and 26% of their mean size (mark 50%); the sign is right in 20, 20 and 20 of 20 (mark 80%). That passes. Scored again afterwards, with each polar cell's own permittivity: 20 changes are off by 24%, 26% and 26% of their mean size; the sign is right in 20, 19 and 20 of 20.", "Whether a crystal, alloy or strained film is ferroelectric when cold, in r²SCAN+rVV10, PBEsol and the LDA: it's right in 17, 15 and 17 of 19 (mark 80%). That passes.", "Anatase's soft mode under strain, with no measurement on strained rutile, in r²SCAN+rVV10, PBEsol and the LDA: 3 changes are off by 113%, 121% and 62% of their mean size (mark 50%); the sign is right in 3, 3 and 3 of 3 (mark 100%). That misses.", "SrTiO₃'s permittivity between ±1 MV/cm at room temperature, from a fit that is probably extrapolated, and which of two directions in rutile a field lowers more, in r²SCAN+rVV10, PBEsol and the LDA: 1 value is off by 39%, 54% and 17%, or with signs 39%, 54% and 17% (mark 30%); the sign is right in 1, 1 and 1 of 1 (mark 100%). That misses.", "Undoped oxides' soft modes at room temperature, in r²SCAN+rVV10, PBEsol and the LDA: 11 values are off by a mean 17%, 27% and 15%, or with signs −14%, −27% and −9% (mark 15%). That misses.", "Lattice constants from rutile to RuO₂, IrO₂ and SnO₂, in r²SCAN+rVV10, PBEsol and the LDA: 6 changes are off by 10%, 17% and 16% of their mean size (mark 20%); the sign is right in 6, 6 and 6 of 6 (mark 100%). That passes.", "Undoped oxides' lattice constants at room temperature, in r²SCAN+rVV10, PBEsol and the LDA: 12 values are off by a mean 0.2%, 0.3% and 1.2%, or with signs −0.2%, −0.3% and −1.2% (mark 0.5%). That passes.", "Undoped oxides' optical permittivity, which for the first method is PBEsol's on its structure, in r²SCAN+rVV10, PBEsol and the LDA: 7 values are off by a mean 15%, 16% and 15%, or with signs 15%, 16% and 15% (mark 10%). That misses.", "Undoped oxides' gaps, mostly optical ones, in HSE06, the dielectric-dependent hybrid, r²SCAN+rVV10, PBEsol and the LDA: 18 values are off by a mean 8%, 6%, 29%, 42% and 40%, or with signs −2.6%, 3.0%, −29%, −42% and −40% (mark 10%); 11 changes are off by 38%, 20%, 38%, 48% and 43% of their mean size (mark 50%); the sign is right in 10, 11, 10, 9 and 10 of 11 (mark 80%). That passes.", "A ferroelectric cell's permittivity is that of one frozen domain. So a dopant or strain that makes it more polar can lower it here, and yet raise it at room temperature, by bringing the Curie point nearer. No such permittivity has a check against measurements.", "A finer k-mesh moved a soft mode's force constant by up to 0.1 eV/Å² in rutile, anatase and SrTiO₃, which is about 3% of a permittivity of 100, and 30% of one of 1,000. Equivalent axes can differ by as much. Four cases were repeated whole on finer meshes, which moved their gaps by under 1%.", "In the first 63 repeats in Quantum ESPRESSO, with other potentials, PBEsol's 1/ε differed by a median 3%. Soft crystals differed more: KTaO₃'s permittivity was about 330 here and 2,500 there, and BaO's 109 and 75.", "The learned potential slightly favours polar forms. Of the first 135 cells that were searched again from another seed, two ended lower, by 1 and 4 meV per formula unit. "], "doubts": ["Some of these results are doubtful; see the notes after them."], "static_permittivity_normal_to_the_film": {"r²SCAN+rVV10": 26.7, "PBEsol": 28.7, "LDA": 38.5}, "static_permittivity_along_a_b_c": {"r²SCAN+rVV10": [30.4, 30.4, 191], "PBEsol": [32.2, 32.2, 175], "LDA": [43.5, 43.5, 100]}, "mean_static_permittivity": {"r²SCAN+rVV10": 83.8, "PBEsol": 79.7, "LDA": 62.4}, "principal_static_permittivities": {"r²SCAN+rVV10": [26.7, 34.1, 191], "PBEsol": [28.7, 35.8, 175], "LDA": [38.5, 48.5, 100]}, "optical_permittivity_along_a_b_c": {"PBEsol on the r²SCAN+rVV10 structure": [5.37, 5.37, 5.98], "PBEsol": [5.41, 5.41, 5.99], "LDA": [5.6, 5.6, 6.04]}, "normal to the film": {"static_permittivity's_numerical_range": {"r²SCAN+rVV10": [26.5, 27.0], "PBEsol": [28.3, 29.0], "LDA": [37.9, 39.0]}, "permittivity_between_fields_of_±1_MV_per_cm": {"r²SCAN+rVV10": 26.7, "PBEsol": 28.7, "LDA": 38.8}, "polarisation_gained_in_each_field_uC_per_cm2": {"r²SCAN+rVV10": [2.39, 2.17], "PBEsol": [2.57, 2.33], "LDA": [3.64, 3.05]}, "energy_stored_in_each_field_J_per_cm3": {"r²SCAN+rVV10": [1.22, 1.07], "PBEsol": [1.32, 1.14], "LDA": [1.86, 1.46]}}, "soft_mode_along_a_b_c_per_cm": {"r²SCAN+rVV10": [239, 239, 108], "PBEsol": [230, 230, 113], "LDA": [195, 195, 147]}, "its_share_of_the_ions'_permittivity": {"r²SCAN+rVV10": [0.39, 0.39, 0.95], "PBEsol": [0.32, 0.32, 0.95], "LDA": [0.3, 0.3, 0.89]}, "the_cell's_lowest_and_highest_optical_vibration_per_cm": {"PBEsol": [80, 912]}, "gap_eV": {"r²SCAN+rVV10": 2.35, "PBEsol": 1.9, "LDA": 1.8, "HSE06": 3.3, "dielectric-dependent hybrid": 3.45, "G₀W₀": 3.59}, "dielectric-dependent_hybrid's_share_of_exact_exchange": 0.179, "space_group": {"r²SCAN+rVV10": "Amm2, with a polar distortion", "PBEsol": "Amm2, with a polar distortion", "LDA": "Amm2, with a polar distortion"}, "a_b_c_A": {"r²SCAN+rVV10": [4.003, 4.003, 3.927], "PBEsol": [4.002, 4.002, 3.925], "LDA": [3.961, 3.961, 3.885]}, "angles_deg": {"r²SCAN+rVV10": [90.0, 90.0, 87.8], "PBEsol": [90.0, 90.0, 87.8], "LDA": [90.0, 90.0, 87.8]}, "volume_per_formula_unit_A3": {"r²SCAN+rVV10": 62.89, "PBEsol": 62.8, "LDA": 60.91}, "mean_polar_shift_of_Nb_along_a_b_c_A": {"r²SCAN+rVV10": [-0.127, -0.127, 0.0], "PBEsol": [-0.125, -0.125, 0.0], "LDA": [-0.106, -0.106, 0.0]}, "polarisation_of_the_ions'_shifts_by_formal_charges_uC_per_cm2": {"r²SCAN+rVV10": 25.6, "PBEsol": 25.3, "LDA": 22.3}, "mean_angle_at_the_anions_that_join_octahedra_deg": {"r²SCAN+rVV10": 171.7, "PBEsol": 171.8, "LDA": 172.7}, "as_a_film": {"normal_along_a_b_c": [0.71, 0.71, 0.0], "mean_stress_in_the_plane_GPa": {"r²SCAN+rVV10": -5.8, "PBEsol": -5.6, "LDA": -6.8}, "energy_over_the_stress-free_cell_meV_per_formula_unit": {"r²SCAN+rVV10": 40.7, "PBEsol": 38.8, "LDA": 47.6}}, "what_explains_them_in_r²SCAN+rVV10": {"by_element": {"K": {"mean_bond_A": 2.803, "shortest_bond_A": 2.757, "coordination": 11.8, "largest_shift_A": 0.1, "mean_PBEsol_born_charge_along_a_b_c_e": [1.17, 1.17, 1.15]}, "Nb": {"mean_bond_A": 1.961, "shortest_bond_A": 1.88, "coordination": 5.5, "largest_shift_A": 0.18, "mean_PBEsol_born_charge_along_a_b_c_e": [7.72, 7.72, 8.96]}, "O": {"largest_shift_A": 0.02, "mean_PBEsol_born_charge_along_a_b_c_e": [-2.96, -2.96, -3.37]}}, "framework's_bonds": {"ideal": 24, "lost": 0, "new": 0}, "valence_edge": {"over_the_mean_potential_at_the_oxygen_cores_eV": 122.3, "elements'_shares": {"O": 1.0}}, "conduction_edge": {"over_the_mean_potential_at_the_oxygen_cores_eV": 124.65, "elements'_shares": {"Nb": 0.88, "O": 0.1}}}, "changes": {"from": "perovskite KNbO₃, as a (110) film at 0% biaxial strain", "1000 over the static permittivity normal to the film": {"r²SCAN+rVV10": 8.0, "PBEsol": 7.9, "LDA": 9.7, "methods_agree_on_the_sign": "yes"}, "1000 over the mean static permittivity": {"r²SCAN+rVV10": -12.3, "PBEsol": -9.8, "LDA": 2.5, "methods_agree_on_the_sign": "no"}, "the permittivity between fields of ±1 MV/cm normal to the film": {"r²SCAN+rVV10": -7.7, "PBEsol": -8.7, "LDA": -32.1, "methods_agree_on_the_sign": "yes"}, "the gap, in eV": {"r²SCAN+rVV10": -0.26, "PBEsol": -0.25, "LDA": -0.13, "HSE06": -0.27, "dielectric-dependent hybrid": -0.3, "methods_agree_on_the_sign": "yes"}}, "wholly_in_r²SCAN+rVV10": {"method": "The same structure and force constants, with r²SCAN+rVV10's own optical permittivity and Born charges, from finite fields on a k-mesh of their own. In tests in PBEsol, such meshes made the optical permittivity 2 to 3% too low.", "static_permittivity_along_a_b_c": [29.9, 29.9, 184], "optical_permittivity_along_a_b_c": [4.89, 4.89, 5.28]}, "r²SCAN+rVV10_structure": {"cell_A": [[4.079, 4.079, 0.0], [3.927, -3.927, 0.0], [0.0, 0.0, -7.854]], "fractional_positions": {"K": "0.9918 0.0000 0.5000; 0.9918 0.0000 0.0000; 0.4918 0.5000 0.5000; 0.4918 0.5000 0.0000", "Nb": "0.9786 0.5000 0.7500; 0.9786 0.5000 0.2500; 0.4786 0.0000 0.7500; 0.4786 0.0000 0.2500", "O": "0.0128 0.5000 0.5000; 0.0128 0.5000 0.0000; 0.2584 0.2496 0.7500; 0.5128 0.0000 0.5000; 0.2584 0.2496 0.2500; 0.5128 0.0000 0.0000; 0.2584 0.7504 0.7500; 0.2584 0.7504 0.2500; 0.7584 0.2504 0.7500; 0.7584 0.7496 0.7500; 0.7584 0.2504 0.2500; 0.7584 0.7496 0.2500"}}, "notes_on_the_results": {"doubts": ["In r²SCAN+rVV10, PBEsol and the LDA the cell is polar, so its permittivity may be a frozen ferroelectric's, and far from that at room temperature."]}, "run_times": ["a search with the learned potential PET-MAD, 2 runs (20 atoms): 82 to 110 s each on 16 vCPUs (AMD EPYC, Intel Xeon).", "PBEsol relaxation in VASP, 10 runs (20 atoms): 113 to 534 s each on 16 vCPUs (AMD EPYC, Intel Xeon).", "PBEsol forces on displaced atoms in VASP, 3 runs (20 atoms): 677 to 948 s each on 16 vCPUs (AMD EPYC).", "r²SCAN+rVV10 relaxation in VASP, 3 runs (20 atoms): 608 to 1,376 s each on 16 vCPUs (AMD EPYC, Intel Xeon).", "PBEsol permittivity and Born charges by perturbation theory in VASP, 4 runs (20 atoms): 565 to 769 s each on 16 vCPUs (AMD EPYC, Intel Xeon).", "r²SCAN+rVV10 forces on displaced atoms in VASP, 4 runs (20 atoms): 543 to 906 s each on 16 vCPUs (AMD EPYC).", "r²SCAN+rVV10 relaxation under constant forces in VASP, 4 runs (20 atoms): 581 to 1,046 s each on 16 vCPUs (AMD EPYC, Intel Xeon).", "PBEsol relaxation under constant forces in VASP, 4 runs (20 atoms): 197 to 284 s each on 16 vCPUs (AMD EPYC).", "LDA relaxation in VASP, 4 runs (20 atoms): 160 to 500 s each on 16 vCPUs (AMD EPYC, Intel Xeon).", "LDA forces on displaced atoms in VASP, 3 runs (20 atoms): 98 to 601 s each on 16 vCPUs (AMD EPYC, Intel Xeon).", "LDA permittivity and Born charges by perturbation theory in VASP, 2 runs (20 atoms): 435 to 540 s each on 16 vCPUs (AMD EPYC).", "LDA relaxation under constant forces in VASP, 4 runs (20 atoms): 130 to 483 s each on 16 vCPUs (AMD EPYC, Intel Xeon).", "r²SCAN+rVV10 levels on a fine mesh in VASP (20 atoms): 376 s on 16 vCPUs (AMD EPYC).", "PBEsol levels on a fine mesh in VASP, 3 runs (20 atoms): 172 to 246 s each on 16 vCPUs (AMD EPYC).", "LDA levels on a fine mesh in VASP (20 atoms): 176 s on 16 vCPUs (AMD EPYC).", "HSE06 single point in VASP, 2 runs (20 atoms): 338 to 439 s each on 32 vCPUs (AMD EPYC, Intel Xeon).", "dielectric-dependent hybrid single point in VASP (20 atoms): 396 s on 32 vCPUs (AMD EPYC).", "r²SCAN+rVV10 permittivity and Born charges in finite fields in VASP (20 atoms): 1,548 s on 32 vCPUs (Intel Xeon).", "PBEsol levels corrected by G₀W₀ in VASP (5 atoms): 838 s on 32 vCPUs (Intel Xeon)."]}